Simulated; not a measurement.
{"material": "amorphous SiO₂/largely crystalline HfO₂ with an oxide layer of 50% Tm and 50% Zr", "family": "dipole layers between amorphous silica and largely crystalline hafnia", "design": {"dopant": "Tm", "codopant": "Zr", "share": 50}, "added_cations_1e14_per_cm2": {"Tm": 3.63, "Zr": 3.63}, "method": "Learned potentials made this structure. NEP89 quenched the two films, and PET-MAD relaxed them, and then, with every mass set to 25 u, melted the middle of the stack at 5000 K, held it at 3200 K for 4.5 ps, cooled it to 1400 K in 9 ps and then to 100 K, and relaxed it. r²SCAN in our DFT code at 500 eV (PAW, Γ point, dipole correction) then relaxed it for up to 12 steps, towards 0.12 eV/Å. Atoms tagged 0 stayed where the potentials put them, and those tagged 2 moved as one body. The undoped stacks' and crystalline oxides' values were calculated beforehand in our DFT code, with the same PAW files. A threshold shift is the vacuum step of a blank, which is the same stack with a layer of HfO₂, less this stack's. The learned potential is poor for open 4f shells, so it melted Lu in place of Tm, and only the DFT relaxation tells the two apart. There Tm is trivalent, with its 4f electrons held in the core, so their levels are left out of the gap.", "check_against_measurements": "This method missed its check: for six elements, differences between mean shifts were 0.32 V off, where 0.25 was allowed and predicting no change gives 0.44. That supports a large change's direction, and not its size. The other quantities are unchecked. No measured shift was compared for Tm. No measured shift was compared for Zr.", "limits": "There is no silicon channel, gate metal or fixed charge, and the layer was put at the interface by hand. The potentials have no explicit long-range electrostatics. PET-MAD's energies favour large dipoles more than r²SCAN's do, so it probably exaggerates differences between layers. The slab's free faces can set its gap. The melt's height is fixed by an assumed volume for each oxide, which the added thickness mostly repeats.", "note": "This is one small glass. Its step scatters from glass to glass by 0.6 to 1.2 V, depending on the layer, so only the mean of many is a prediction. A state's shares are as our DFT code divides it among the atoms, and another division would give other shares.", "caution": "Some of these results are doubtful; see the notes after them.", "zero_of_the_shifts": "The blank only adds HfO₂ to HfO₂, which should shift nothing, yet its vacuum step lies 0.26 ± 0.05 V from that of the stack with no layer, for an unknown cause. So the zero of these shifts is unsure by about that much, and those from the blank were mostly more negative than the measured ones. This layer's mean shift is negative from the blank and positive from the stack with no layer, so the calculation doesn't show which way it moves a threshold.", "threshold_shift_of_all_cells_V": {"mean": -0.135, "standard_error": 0.071, "cells": 128, "mean_from_the_stack_with_no_layer": 0.13}, "r2SCAN": {"vacuum_step_hafnia_less_silica_eV": -0.665, "slab_gap_eV": 4.044, "highest_filled_state_shares": {"O": 0.95, "Si": 0.0, "Hf": 0.05, "Tm": 0.0, "Zr": 0.0}, "lowest_empty_state_shares": {"O": 0.39, "Si": 0.01, "Hf": 0.15, "Tm": 0.05, "Zr": 0.4}, "threshold_shift_V": -0.73, "largest_force_left_eV_per_angstrom": 0.098, "dopants": {"Tm": {"effective_coordination_number": 5.66, "oxygen_bond_angstrom": 2.208, "share_of_its_oxygens_on_Si": 0.11, "share_of_its_oxygens_on_Hf": 0.68}, "Zr": {"effective_coordination_number": 5.08, "oxygen_bond_angstrom": 2.056, "share_of_its_oxygens_on_Si": 0.28, "share_of_its_oxygens_on_Hf": 0.61}}, "Si_O_Si_bridges": 42, "oxygens_on_one_Si": 12, "O_O_bonds": 0}, "structure_from_the_learned_potentials": {"cell_angstrom": [10.5, 10.5, 29.0], "elements": "O O Si O Si O O O O O Si Si O O O O O O O Si O O Si O O O O O Si O O O O Si O Si O Si O O Si O O O Si O O O Si O Si Si Si Si Si O O O O O O O O O Si Si Si Si O Si O Si O O O Hf O O O O O O O Hf Hf O O O O O Hf Hf O O O O O O Hf Hf O O Hf O Hf O O Hf Hf O Hf Hf O O Hf O Hf O O Hf O O O O O O Hf O Hf O O Hf O O O Hf O Hf Hf O O Hf Hf O O O O O Tm O O O O O Tm Zr O O O O Zr Tm O Tm Zr Zr", "tags": "1110110010000111110001001100101010111010100110110100000000110000011111112122121211122221112122111121111112211221122212222121222211221112112221121111111111111111111111", "positions_angstrom": [[2.26, 3.718, 12.213], [10.107, 4.672, 9.326], [2.261, 0.582, 9.394], [2.556, 7.418, 8.624], [3.064, 4.247, 10.87], [9.324, 0.198, 13.378], [2.048, 0.667, 7.797], [3.734, 3.728, 5.864], [1.716, 9.58, 9.655], [0.396, 8.59, 7.58], [4.088, 7.032, 8.274], [5.14, 9.681, 6.745], [4.251, 5.845, 7.186], [0.741, 9.561, 12.036], [3.158, 8.091, 11.511], [1.529, 7.794, 16.406], [0.683, 7.513, 10.332], [0.22, 10.137, 15.77], [7.866, 5.01, 7.475], [4.957, 4.532, 6.548], [5.914, 10.472, 7.946], [8.181, 0.041, 9.241], [1.022, 4.642, 8.437], [4.654, 8.32, 7.484], [6.295, 1.552, 10.37], [6.529, 8.778, 10.108], [7.579, 8.41, 7.775], [7.849, 2.363, 8.214], [5.558, 10.243, 16.33], [9.134, 9.117, 5.703], [2.899, 10.268, 14.293], [1.551, 3.405, 7.526], [7.482, 4.198, 9.849], [1.189, 8.236, 8.928], [0.438, 2.199, 13.205], [8.816, 5.081, 10.31], [5.795, 7.144, 11.918], [7.139, 3.821, 8.294], [9.316, 4.859, 11.809], [9.204, 5.132, 5.332], [1.518, 8.172, 11.626], [6.347, 9.361, 5.669], [3.873, 10.435, 6.072], [2.186, 4.689, 9.589], [7.172, 7.633, 11.082], [7.524, 7.031, 5.588], [3.616, 5.617, 11.501], [1.345, 1.524, 10.313], [2.306, 0.413, 6.214], [3.816, 0.687, 9.856], [7.704, 5.474, 5.926], [7.001, 9.549, 8.77], [0.225, 5.644, 5.719], [2.143, 3.384, 5.984], [7.676, 8.526, 6.15], [5.615, 3.677, 7.765], [6.231, 4.824, 5.52], [2.024, 1.841, 5.48], [4.834, 6.788, 9.645], [8.93, 1.895, 10.782], [0.423, 7.21, 5.263], [0.58, 5.734, 7.313], [1.295, 9.807, 5.548], [1.266, 4.502, 5.155], [0.193, 8.676, 5.988], [4.346, 6.992, 11.185], [3.146, 3.686, 13.622], [7.801, 1.567, 9.679], [4.616, 4.304, 13.445], [4.04, 0.864, 13.956], [4.2, 3.137, 10.606], [4.741, 1.604, 10.836], [9.157, 6.974, 22.011], [4.56, 4.309, 16.192], [7.407, 9.726, 23.784], [5.66, 8.438, 23.404], [4.177, 9.49, 16.633], [2.161, 4.454, 21.821], [1.681, 2.907, 18.92], [3.911, 2.044, 23.843], [7.279, 0.72, 20.109], [9.162, 5.277, 17.85], [10.369, 5.62, 15.14], [9.163, 3.195, 23.409], [0.409, 0.61, 22.31], [5.665, 4.446, 21.824], [0.413, 2.044, 23.838], [3.287, 2.27, 14.377], [3.831, 0.429, 20.217], [8.161, 8.275, 12.169], [9.158, 8.438, 23.403], [9.374, 9.19, 19.737], [3.904, 9.728, 23.779], [7.408, 7.286, 23.831], [7.022, 3.403, 19.313], [0.446, 0.165, 20.208], [0.366, 5.404, 20.033], [3.973, 3.584, 18.618], [7.409, 5.855, 22.304], [5.141, 5.581, 14.848], [4.236, 8.496, 19.513], [8.478, 1.05, 16.268], [5.702, 6.983, 19.69], [9.391, 2.672, 18.904], [2.232, 9.647, 16.129], [3.906, 7.288, 23.83], [3.909, 4.483, 23.776], [2.379, 9.447, 19.775], [8.784, 9.392, 16.507], [0.404, 9.729, 23.775], [3.907, 5.857, 22.304], [7.744, 1.75, 18.214], [7.436, 5.893, 20.225], [7.413, 2.042, 23.845], [3.91, 0.61, 22.316], [0.411, 4.485, 23.772], [2.384, 4.576, 19.645], [5.663, 9.696, 21.826], [2.16, 6.976, 22.006], [5.663, 3.192, 23.411], [2.162, 1.724, 22.022], [6.826, 9.278, 16.173], [5.659, 6.97, 22.014], [9.21, 8.092, 17.977], [2.156, 9.7, 21.821], [9.161, 4.449, 21.821], [2.162, 3.196, 23.407], [5.662, 1.721, 22.029], [5.632, 10.146, 19.648], [1.997, 5.331, 17.744], [9.16, 1.724, 22.025], [7.41, 0.607, 22.317], [2.014, 10.317, 18.005], [3.962, 5.844, 20.208], [0.716, 8.19, 19.628], [2.158, 8.44, 23.4], [0.995, 7.354, 13.016], [5.695, 4.202, 17.96], [0.408, 5.859, 22.299], [7.414, 4.482, 23.779], [9.153, 9.699, 21.824], [8.835, 4.453, 19.676], [9.628, 8.754, 13.301], [0.409, 7.289, 23.826], [4.516, 1.092, 12.391], [8.086, 6.577, 10.247], [3.65, 6.866, 14.678], [7.243, 3.374, 16.832], [2.58, 3.491, 16.861], [5.302, 0.668, 14.98], [9.098, 0.056, 18.348], [5.818, 6.138, 17.945], [6.983, 8.591, 19.629], [9.169, 8.113, 15.026], [10.49, 4.281, 13.361], [10.002, 1.494, 15.031], [5.903, 0.618, 17.751], [9.118, 3.353, 14.684], [7.071, 5.789, 15.101], [0.916, 2.189, 16.318], [10.448, 1.057, 11.719], [0.489, 1.372, 18.36], [2.133, 4.507, 14.615], [0.333, 6.655, 18.113], [1.689, 6.569, 14.859], [8.511, 4.792, 15.951]]}, "structure_after_r2SCAN": {"cell_angstrom": [10.5, 10.5, 29.0], "elements": "O O Si O Si O O O O O Si Si O O O O O O O Si O O Si O O O O O Si O O O O Si O Si O Si O O Si O O O Si O O O Si O Si Si Si Si Si O O O O O O O O O Si Si Si Si O Si O Si O O O Hf O O O O O O O Hf Hf O O O O O Hf Hf O O O O O O Hf Hf O O Hf O Hf O O Hf Hf O Hf Hf O O Hf O Hf O O Hf O O O O O O Hf O Hf O O Hf O O O Hf O Hf Hf O O Hf Hf O O O O O Tm O O O O O Tm Zr O O O O Zr Tm O Tm Zr Zr", "tags": "1110110010000111110001001100101010111010100110110100000000110000011111112122121211122221112122111121111112211221122212222121222211221112112221121111111111111111111111", "positions_angstrom": [[2.375, 3.678, 12.121], [10.1, 4.672, 9.303], [2.285, 0.578, 9.383], [2.556, 7.418, 8.624], [3.121, 4.276, 10.786], [9.431, 0.243, 13.358], [2.048, 0.667, 7.797], [3.734, 3.728, 5.864], [1.733, 9.585, 9.631], [0.396, 8.59, 7.58], [4.088, 7.032, 8.274], [5.14, 9.681, 6.745], [4.251, 5.845, 7.186], [0.77, 9.576, 12.009], [3.169, 8.145, 11.481], [1.555, 8.214, 16.331], [0.687, 7.521, 10.329], [0.224, 10.571, 15.852], [7.866, 5.01, 7.475], [4.957, 4.532, 6.548], [5.914, 10.472, 7.946], [8.197, 0.033, 9.213], [1.022, 4.642, 8.437], [4.654, 8.32, 7.484], [6.324, 1.566, 10.325], [6.54, 8.809, 10.134], [7.579, 8.41, 7.775], [7.849, 2.363, 8.214], [5.587, 10.494, 16.185], [9.134, 9.117, 5.703], [2.899, 10.477, 14.138], [1.551, 3.405, 7.526], [7.482, 4.225, 9.84], [1.189, 8.236, 8.928], [0.415, 2.385, 13.063], [8.81, 5.127, 10.278], [5.783, 7.142, 11.932], [7.139, 3.821, 8.294], [9.335, 4.969, 11.766], [9.204, 5.132, 5.332], [1.524, 8.156, 11.65], [6.347, 9.361, 5.669], [3.873, 10.435, 6.072], [2.197, 4.728, 9.549], [7.181, 7.652, 11.102], [7.524, 7.031, 5.588], [3.573, 5.675, 11.437], [1.395, 1.549, 10.291], [2.306, 0.413, 6.214], [3.849, 0.714, 9.793], [7.704, 5.474, 5.926], [7.001, 9.549, 8.77], [0.225, 5.644, 5.719], [2.143, 3.384, 5.984], [7.676, 8.526, 6.15], [5.615, 3.677, 7.765], [6.231, 4.824, 5.52], [2.024, 1.841, 5.48], [4.863, 6.814, 9.634], [8.956, 1.908, 10.744], [0.423, 7.21, 5.263], [0.58, 5.734, 7.313], [1.295, 9.807, 5.548], [1.266, 4.502, 5.155], [0.193, 8.676, 5.988], [4.336, 7.041, 11.16], [3.268, 3.792, 13.513], [7.829, 1.557, 9.658], [4.736, 4.374, 13.254], [4.084, 1.028, 13.842], [4.275, 3.22, 10.421], [4.765, 1.683, 10.724], [9.165, 7.497, 21.796], [4.647, 4.691, 15.934], [7.416, 10.249, 23.569], [5.668, 8.96, 23.189], [4.185, 9.784, 16.489], [2.17, 4.977, 21.606], [1.667, 3.398, 18.641], [3.92, 2.567, 23.628], [7.252, 1.241, 19.906], [9.133, 5.724, 17.662], [10.461, 5.879, 15.044], [9.172, 3.718, 23.194], [0.417, 1.133, 22.095], [5.674, 4.968, 21.609], [0.421, 2.567, 23.623], [3.397, 2.436, 14.38], [3.851, 0.939, 20.016], [8.157, 8.26, 12.217], [9.166, 8.961, 23.188], [9.449, 9.67, 19.592], [3.913, 10.251, 23.564], [7.417, 7.809, 23.616], [7.009, 3.882, 19.085], [0.471, 0.663, 19.994], [0.441, 5.876, 19.767], [3.982, 4.094, 18.404], [7.417, 6.378, 22.089], [5.243, 5.843, 14.472], [4.231, 8.982, 19.338], [8.405, 1.39, 16.08], [5.71, 7.463, 19.468], [9.374, 3.118, 18.667], [2.235, 10.018, 16.01], [3.915, 7.811, 23.615], [3.918, 5.006, 23.561], [2.426, 9.953, 19.575], [8.782, 9.755, 16.422], [0.413, 10.252, 23.56], [3.916, 6.38, 22.089], [7.724, 2.19, 17.994], [7.436, 6.369, 20.014], [7.422, 2.565, 23.63], [3.918, 1.133, 22.101], [0.419, 5.008, 23.557], [2.396, 5.02, 19.443], [5.671, 10.219, 21.611], [2.168, 7.499, 21.791], [5.672, 3.715, 23.196], [2.17, 2.247, 21.807], [6.845, 9.518, 16.08], [5.667, 7.493, 21.799], [9.177, 8.5, 17.931], [2.165, 10.223, 21.606], [9.17, 4.972, 21.606], [2.17, 3.719, 23.192], [5.671, 2.244, 21.814], [5.644, 10.618, 19.466], [1.991, 5.749, 17.181], [9.168, 2.247, 21.81], [7.419, 1.13, 22.102], [2.144, 10.873, 17.819], [3.932, 6.334, 19.976], [0.776, 8.68, 19.415], [2.166, 8.963, 23.185], [0.994, 7.334, 13.004], [5.707, 4.692, 17.71], [0.417, 6.382, 22.084], [7.422, 5.005, 23.564], [9.162, 10.222, 21.609], [8.79, 4.89, 19.454], [9.69, 8.763, 13.281], [0.418, 7.812, 23.611], [4.504, 1.276, 12.286], [8.062, 6.619, 10.209], [3.703, 7.07, 14.457], [7.259, 3.786, 16.621], [2.656, 3.753, 16.633], [5.391, 0.822, 14.777], [9.081, 0.494, 18.195], [5.831, 6.615, 17.73], [6.957, 9.068, 19.459], [9.305, 8.37, 15.088], [10.664, 4.559, 13.258], [9.962, 1.791, 14.864], [5.91, 0.982, 17.527], [9.178, 3.672, 14.527], [7.146, 6.102, 14.811], [0.887, 2.606, 16.081], [10.49, 1.105, 11.691], [0.466, 1.793, 18.099], [2.249, 4.658, 14.443], [0.3, 7.112, 17.925], [1.889, 6.641, 15.151], [8.576, 5.154, 15.74]]}, "notes_on_the_results": {"known_limit": "Where our DFT code holds a lanthanide's 4f shell in the core, it uses pslibrary's PAW files with an added f projector. That projector was set by agreement with VASP, so a repeat in VASP isn't wholly independent. "}, "run_times": ["melt and quench of 2 cells with the learned potential PET-MAD, 64 runs (166 atoms): 2,627 to 6,850 s each on 4 vCPUs (AMD EPYC, Intel Xeon).", "r²SCAN relaxation in our DFT code, 128 runs (166 atoms): 137 to 1,995 s each on 16 vCPUs (AMD EPYC, Intel Xeon).", "HSE06 single point in our DFT code, 4 runs (166 atoms): 693 to 1,357 s each on 16 vCPUs (AMD EPYC, Intel Xeon)."]}